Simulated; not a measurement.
{"formula": "PbSe", "space_group": "P6_3/mmc", "property": "relaxed structure and formation energy", "method": {"name": "r²SCAN+rVV10", "program": "dft"}, "notes": ["A learned potential took the relaxation's first steps, and DFT finished it. No distortion of lower symmetry was looked for, except any that an order of spins or orbitals brings, so the crystal may be unstable against one.", "The hull is built from a list of measured and predicted phases of these elements, in the same method. Most of those were relaxed by a learned potential and then loosely by DFT, which in a few left the potential's cell as it was.", "Without spin–orbit coupling, which lowers free atoms of Tl, Pb, Bi and Po, the cohesive energy is too high.", "The formation energy is relative to fcc Pb and trigonal Se.", "Without spin–orbit coupling, the gap in r²SCAN+rVV10 of a compound of Pb, Bi or Po can be far wider than the real one, as it is in PbTe and Bi₂Te₃.", "With spin–orbit coupling a gap in r²SCAN+rVV10 is usually too narrow, so it needn't be nearer the real one than the gap without."], "caution": "Some of these results are doubtful; see the notes after them.", "values": {"formation_energy_eV_per_atom": -0.573, "energy_above_hull_meV_per_atom": 96, "cohesive_energy_eV_per_atom": 3.48, "band_gap_eV": 0.13, "gap_is_direct": false, "least_direct_gap_eV": 0.29, "density_g_per_cm3": 8.2, "volume_Å3_per_atom": 28.99, "magnetic_order": "none", "formation_energy_with_spin_orbit_eV_per_atom": -0.473, "band_gap_with_spin_orbit_eV": 0.0, "states_at_fermi_level_with_spin_orbit_per_eV_per_atom": 0.01, "dimensions_of_bonding": 3, "is_polar": false, "nearest_neighbours_Å": {"Pb–Se": 3.08}, "neighbours": {"Pb": "6 Se at 3.08 Å [PbSe₆ trigonal prism]", "Se": "6 Pb at 3.08 Å"}, "lowest_mixture_of_other_formulas": [{"formula": "PbSe2", "space_group": "I4/mcm", "share_of_atoms": 0.75, "formation_energy_eV_per_atom": -0.416, "structure_is_from": "the Materials Project"}, {"formula": "Pb", "share_of_atoms": 0.25}], "energy_above_that_mixture_meV_per_atom": -261}, "measured": ["Measured on PbSe (Fm-3m): band gap 0.27 eV (powder, diffuse reflectance).", "Measured on PbSe (phase not stated): band gap 0.26 eV (300 K, thermal band gap).", "Measured on PbSe (cubic, Fm-3m): band gap 0.28 eV (direct).", "Measured on PbSe (Fm-3m): cohesive energy 523 kJ/mol (heats of formation).", "Measured on PbSe (cubic, Fm-3m): density 8.15 g/cm³.", "Measured on PbSe (rock salt, Fm-3m): density 8.3 g/cm³ (300 K).", "Measured on PbSe (Fm-3m): density 8.15 g/cm³ (300 K).", "Measured on PbSe (Fm-3m): formation enthalpy -102.9 kJ/mol (298 K).", "Measured on PbSe (cubic, Fm-3m): formation enthalpy -103 kJ/mol, or -0.5338 eV/atom.", "Measured on PbSe (Fm-3m): formation enthalpy -99.26 kJ/mol (powder, oxide-melt solution calorimetry).", "Measured on PbSe (rocksalt, Fm-3m): smallest direct gap 0.29 eV (300 K, direct).", "Measured on PbSe (rocksalt, Fm-3m): smallest direct gap 0.29 eV (300 K).", "Measured on PbSe (Fm-3m): volume 28.45 Å³/atom (120 K, diffraction).", "Measured on PbSe (Fm-3m): volume 28.67 Å³/atom (298 K, diffraction)."], "structure": {"cell": {"a": 4.196, "c": 7.605}, "sites": [["Pb", "2c", "1/3", "2/3", 0.25], ["Se", "2a", 0, 0, 0]], "relaxed_in": "r²SCAN+rVV10", "before_relaxation": {"source": "a calculated one from the Alexandria database", "space_group": "P6_3/mmc", "cell": {"a": 4.258, "c": 7.645}, "sites": [["Pb", "2c", "1/3", "2/3", 0.25], ["Se", "2a", 0, 0, 0]]}}, "notes_on_the_results": {"notes": ["The values with spin–orbit coupling rest on a further run, with no atom moved. All the others leave it out. In our tests on four compounds of Pb, formation energies lay 0.12 eV per atom below measured enthalpies on average without the coupling, and 0.03 below with it. The states at the Fermi level that it has with the coupling are averaged over about 0.1 eV, and the mesh of k-points doesn't resolve so few.", "With a gap as narrow as this crystal's, r²SCAN+rVV10 can put the wrong valley lowest, as it does in Ge.", "Through its 6 Se, Pb shares edges with 12 Pb, and corners with 6 Pb (Pb–Se–Pb 180°).", "The crystal lies 96 meV per atom above another structure of this formula, a measured one (COD 9011360) in space group Fm-3m. That structure has a formation energy of −0.669 eV per atom and 28.9 Å³ per atom, and is listed with 2 atoms in its primitive cell. On its own mesh of k-points, that structure's gap is 0.9 eV in r²SCAN+rVV10 (a full calculation, which looks between those k-points, may find it up to 1 eV narrower, or closed).", "No moments survive from a start with parallel spins.", "The band gap is indirect, from Γ to M. The least direct gap lies at M.", "With spin–orbit coupling it has no gap, as the valence and conduction bands overlap by at least 0.15 eV."], "on_the_method": {"known_error": "On compounds with a large volume per atom in our tests, it missed measured formation enthalpies by 0.06 eV per atom and volumes by 1.7% on average. Its competing phases and elements may have used any of our builds. Put on one zero, their energies agreed within 0.13 meV per atom in nine of ten, but about one magnetic run in fifty ended in another state."}}, "run_times": {"relaxation_and_ground_state": ["The learned potential PET-MAD, first guess at the structure, which DFT may not use (4 atoms): 9 s on 4 vCPUs (Intel Xeon).", "r²SCAN+rVV10 single point, 5 runs (4 atoms): from 4 s (144 k-points, light settings) to 7 s (405 k-points) on 4 vCPUs (AMD EPYC), summing to 29 s.", "r²SCAN+rVV10 relaxation (4 atoms, 405 k-points, 5 steps): 11 s on 4 vCPUs (AMD EPYC).", "r²SCAN+rVV10 single point with band energies, 3 runs (4 atoms, 256 k-points): from 5 s (bands at 19 k-points) to 8 s (bands at 109 k-points) on 4 vCPUs (AMD EPYC), summing to 18 s.", "r²SCAN+rVV10+SOC single point with band energies (4 atoms, 144 k-points, bands at 8 k-points): 10 s on 4 vCPUs (AMD EPYC).", "r²SCAN+rVV10+SOC single point with density of states (4 atoms, 1,568 k-points): 12 s on 16 vCPUs (AMD EPYC).", "Together these used 8.3 vCPU-minutes."]}}